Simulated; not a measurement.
{"material": "amorphous Si₆₃Al₃₇ oxide", "nominal_atomic_percent": {"Al": 13.14, "O": 64.48, "Si": 22.38}, "how_its_cells_were_made": "The learned potential PET-MAD-S 1.6 cooled 6 melts of about 101 atoms (starting temperature 4000 to 4500 K) at 88 to 99 K/ps, with its pressure corrected to DFT's, to 45% of their starting temperature, and then to 300 K in a few ps. VASP, in r²SCAN+rVV10 without spin, then relaxed each glass's atoms and volume at 0 K. Springs kept the hot anions from pairing. So fast a quench leaves more disorder than a real glass has, and the composition may really crystallise or unmix.", "cell": "Number 3 of 6. One cell's values scatter about the glass's.", "atoms_in_the_cell": {"Al": 14, "O": 65, "Si": 22}, "structure": {"method": "A learned potential's quench, last relaxed in r²SCAN+rVV10 by our DFT code.", "cubic_cell_side_angstrom": 11.039, "positions_angstrom": {"Al": [[0.37, 2.8, 9.58], [2.54, 5.87, 4.97], [2.59, 1.0, 10.63], [3.59, 6.51, 10.55], [6.33, 9.83, 2.33], [4.95, 2.05, 9.86], [7.38, 6.95, 2.95], [6.87, 2.01, 2.85], [8.54, 9.09, 8.81], [10.55, 0.14, 9.96], [4.33, 6.1, 2.35], [8.68, 9.67, 4.19], [1.8, 9.24, 6.31], [3.81, 9.14, 1.21]], "O": [[7.32, 0.34, 2.01], [4.79, 9.1, 3.02], [3.68, 2.61, 4.65], [1.6, 5.81, 6.38], [9.98, 8.36, 9.37], [2.43, 5.31, 10.61], [3.81, 2.14, 0.28], [7.04, 4.58, 10.7], [5.16, 9.58, 9.18], [3.96, 3.02, 7.09], [10.46, 1.32, 6.51], [5.93, 3.86, 5.3], [3.09, 7.99, 9.53], [2.09, 1.15, 6.83], [7.95, 1.43, 7.09], [7.59, 1.74, 4.38], [0.22, 6.39, 3.92], [3.01, 8.78, 5.16], [4.18, 4.46, 1.82], [5.06, 6.13, 9.86], [9.39, 10.66, 8.44], [0.83, 8.11, 7.13], [7.61, 10.42, 5.38], [2.48, 9.24, 2.36], [2.98, 9.57, 7.85], [9.36, 2.03, 1.77], [3.13, 6.88, 3.49], [4.13, 5.55, 5.45], [9.55, 10.69, 3.08], [5.8, 6.09, 3.44], [10.04, 6.32, 6.19], [2.95, 10.22, 10.78], [6.05, 0.79, 10.16], [9.24, 4.77, 1.17], [0.92, 1.35, 10.51], [7.46, 8.75, 3.1], [7.54, 9.56, 10.16], [2.53, 2.46, 2.4], [5.01, 7.55, 7.45], [5.62, 1.3, 5.97], [8.86, 6.21, 10.11], [7.6, 8.13, 7.71], [1.78, 4.37, 4.09], [8.65, 6.24, 3.86], [0.26, 6.74, 11.0], [0.86, 10.42, 5.51], [6.64, 6.48, 5.78], [5.35, 3.53, 9.2], [5.46, 9.79, 0.74], [6.77, 5.56, 8.14], [1.6, 3.15, 8.43], [4.01, 7.32, 1.03], [10.01, 1.84, 9.02], [10.28, 3.9, 3.32], [7.36, 6.66, 1.26], [1.12, 5.12, 1.79], [9.75, 8.47, 4.75], [11.03, 6.05, 8.54], [0.83, 10.1, 9.33], [5.19, 2.01, 2.44], [9.64, 10.93, 0.37], [1.07, 1.87, 4.54], [0.1, 4.08, 10.64], [7.51, 3.59, 2.57], [3.45, 1.36, 9.05]], "Si": [[10.28, 6.87, 9.74], [9.84, 6.89, 4.69], [0.37, 6.57, 7.06], [9.07, 3.57, 2.24], [4.26, 8.58, 8.36], [6.6, 6.95, 7.34], [9.39, 1.08, 7.69], [4.85, 2.72, 5.77], [0.95, 5.28, 0.19], [8.11, 5.58, 0.34], [5.65, 5.46, 5.02], [0.82, 0.92, 5.83], [2.26, 2.76, 3.96], [6.05, 4.93, 9.46], [0.43, 4.96, 3.2], [2.74, 2.25, 7.81], [6.14, 10.24, 10.3], [3.29, 8.59, 3.6], [9.08, 0.42, 1.77], [4.01, 2.85, 1.79], [2.24, 9.49, 9.43], [7.22, 0.92, 5.69]]}}, "density": {"method": "The volume that VASP's r²SCAN+rVV10 gave after the learned potential's quench.", "known_error": "It was 4% from the measured density (root mean square) in 45 oxide glasses and dense films.", "g_per_cm3": 2.51}, "thermal_conductivity": {"method": "Calculated by the harmonic theory of Allen and Feldman, in r²SCAN+rVV10 without spin, by our plane-wave PAW DFT code. That relaxed the cell's atoms again at its volume, to 0.003 eV/Å, and found its force constants by perturbation theory, at 500 eV and Γ. They were interpolated to 4×4×4 wavevectors, with the long-ranged forces of the Born charges. A mode's diffusivity sums its couplings to the others by the heat flux, and we gave that sum's delta function a Gaussian's standard deviation of 1.5 meV, which is four spacings of the lower half of the modes. The modes have Bose–Einstein statistics, and the structure is frozen at every temperature. Anharmonicity, the long free paths of sound waves, any electrons' heat and a film's interfaces are left out.", "known_error": "It usually reads low, and it failed its check on films. For about 55 bulk oxide glasses at room temperature, it gave a median 0.8 of the measured value, and 0.65 to 1.1 for eight in ten. About a quarter of those were measured as diffusivities, which we multiplied by our own heat capacities. For 19 oxide and nitride films the median was 0.8 too, but that range was 0.5 to 1.6, and it predicted the changes between one laboratory's films no better than assuming none. In–Zn and In–Ga–Zn oxides read 0.45 to 0.75, and no oxide of Hf or Zr could be checked. Other temperatures are nearly unchecked, and the cold values can be much lower still, as Si₃N₄'s was at 100 K.", "at_300_k_w_per_m_k": 0.97, "along_x_y_and_z_at_300_k_w_per_m_k": [1.05, 0.875, 0.988], "by_temperature_w_per_m_k": {"100 K": 0.466, "150 K": 0.66, "200 K": 0.797, "250 K": 0.896, "300 K": 0.97, "400 K": 1.07, "500 K": 1.13, "600 K": 1.18}}, "dielectric_response": {"method": "Perturbation theory in r²SCAN+rVV10 by our DFT code, on a shifted 2×2×2 mesh, with the ions' part from the harmonic modes at Γ. One soft mode can dominate that part in a cell.", "known_error": "These weren't themselves checked against measurements. In 356 oxide cells both constants were a median 2% above those of a method in VASP, whose static constant erred by about 25% against measured oxides. That one was 1.6 to 1.8 times too high for five of nine films with much La or Zr, and only 0.4 to 0.6 of the four highest measured constants, those of Nb₂O₅, SrTa₂O₆, LaLuO₃ and a bismuth borate.", "electronic_dielectric_constant": 2.38, "static_dielectric_constant": 5.07, "mean_born_charges_e": {"Al": 2.71, "O": -1.65, "Si": 3.16}}, "run_times": ["r²SCAN+rVV10 relaxation, perturbation theory with a field and Allen–Feldman sums in our DFT code (101 atoms): 373 s on 16 vCPUs (AMD EPYC)."]}